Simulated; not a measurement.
{"formula": "Ni2RhGe", "space_group": "P4/mmm", "property": "Bader charges", "method": {"name": "r²SCAN, with Bader's analysis of the density", "program": "our DFT code", "known_error": "In our tests on over 100 crystals, our DFT code's and VASP's mean charges of an element differed by 0.01 e in the median, and by about 0.3 e at most, in perchlorates, where our DFT code's match a calculation with all the electrons."}, "notes": ["A Bader charge is not an oxidation state: in a salt it's usually smaller, and in an alloy it also counts how the atoms share the space.", "Our own script averages the atoms' charges, and gives any maximum of the density on a bond between two like atoms of a non-metal or metalloid to those atoms.", "Electrons between the atoms, as in an electride, count as an atom's unless the density has a maximum there.", "The remaining notes are on the crystal's structure and ground state.", "r²SCAN can give a metal moments that are too large, or that the real one lacks, and can choose the wrong order."], "values": {"mean_charges_e": {"Ni": 0.05, "Rh": -0.44, "Ge": 0.34}, "mean_basin_volumes_Å3": {"Ni": 10.7, "Rh": 14.8, "Ge": 12.3}}, "structure": {"cell": {"a": 3.6, "c": 3.739}, "sites": [["Ni", "2e", 0, 0.5, 0.5], ["Rh", "1a", 0, 0, 0], ["Ge", "1c", 0.5, 0.5, 0]], "relaxed_in": "r²SCAN", "starting_structure": "a calculated one from the Alexandria database"}, "ground_state": {"method": "r²SCAN", "program": "our DFT code", "energy_above_hull_meV_per_atom": 65, "magnetic_order": "ferromagnetic"}, "run_times": {"this_property": ["Our DFT code, r²SCAN single point with Bader charges (4 atoms, 4,056 k-points, spin-polarised): 1.8 min on 4 vCPUs (Intel Xeon)."]}}